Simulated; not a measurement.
{"series": "Capture at the levels of Be_Ga–Cu_Ga in zinc-blende GaAs", "what_changes": "the charge", "about": "These values are gathered from the members' own records, and the series may have further members that aren't given here. A pair of members is compared in the methods that have both. The methods disagree on it if two put it in opposite orders, each by more than any stated margin, and it's otherwise too close to tell if one is within that margin. Signs are counted likewise. A percentage is null where the mean size is within the margin. Agreement between methods doesn't show that they're right.", "quantities": [{"quantity": "the level above the valence band, in eV", "methods_and_checks": ["DFT, in supercells of 120 to 224 sites, with the screened hybrid HSE06, r²SCAN with 1/ε∞ of exact exchange (DD-r²SCAN), the middle-range hybrid HISS and plain r²SCAN. Each has its own band edges and its own curves, along the line between the two charges' minima. A small v is a vacancy. HSE06's levels passed their lab check, missing 55 measured ones, mostly in Si, Ge and GaN, by 0.13 eV on average (10% of the gap), while HISS's and r²SCAN's failed it. HSE06's differences within a host missed by 0.14 eV, nearly their own mean size, its only three in oxides were about 0.4 eV too shallow, and no gate oxide or silicon nitride was checked."], "members": [{"member": "(0/-1)", "note": "Its own record has further notes.", "DD-r²SCAN": 0.18}, {"member": "(-1/-2)", "note": "Its own record has further notes.", "HSE06": 0.39, "DD-r²SCAN": 0.45, "r²SCAN": 0.35}, {"member": "(-2/-3)", "note": "Its own record has further notes.", "HSE06": 0.84, "DD-r²SCAN": 0.88, "HISS": 0.95, "r²SCAN": 0.72}]}, {"quantity": "the mean of the two charges' relaxation energies, in eV", "methods_and_checks": ["DFT, in supercells of 120 to 224 sites, with the screened hybrid HSE06, r²SCAN with 1/ε∞ of exact exchange (DD-r²SCAN), the middle-range hybrid HISS and plain r²SCAN. Each has its own band edges and its own curves, along the line between the two charges' minima. A small v is a vacancy. These missed their lab check: 20 in HSE06, mostly in GaN, were too large by 0.17 eV on average (53% of their mean), as an offset and not a factor, though changes within a host were good to 28%."], "members": [{"member": "(0/-1)", "note": "Its own record has further notes."}, {"member": "(-1/-2)", "note": "Its own record has further notes."}, {"member": "(-2/-3)", "note": "Its own record has further notes."}]}, {"quantity": "the classical barrier to capturing an electron, in eV, where the level is in the gap and the curves give one under 2.5", "methods_and_checks": ["DFT, in supercells of 120 to 224 sites, with the screened hybrid HSE06, r²SCAN with 1/ε∞ of exact exchange (DD-r²SCAN), the middle-range hybrid HISS and plain r²SCAN. Each has its own band edges and its own curves, along the line between the two charges' minima. A small v is a vacancy. These missed their lab check: half of 16 in HSE06 were 0.12 to 2.3 eV where the measured activation energy is under 0.09, so a high one doesn't show that the real capture is slow."], "members": [{"member": "(0/-1)", "note": "Its own record has further notes. HSE06's is over 2.5."}, {"member": "(-1/-2)", "note": "Its own record has further notes. HSE06's, DD-r²SCAN's and r²SCAN's rest on an extended curve."}, {"member": "(-2/-3)", "note": "Its own record has further notes."}]}, {"quantity": "the classical barrier to capturing a hole, in eV, where the level is in the gap and the curves give one under 2.5", "methods_and_checks": ["DFT, in supercells of 120 to 224 sites, with the screened hybrid HSE06, r²SCAN with 1/ε∞ of exact exchange (DD-r²SCAN), the middle-range hybrid HISS and plain r²SCAN. Each has its own band edges and its own curves, along the line between the two charges' minima. A small v is a vacancy. These missed their lab check: half of 16 in HSE06 were 0.12 to 2.3 eV where the measured activation energy is under 0.09, so a high one doesn't show that the real capture is slow."], "members": [{"member": "(0/-1)", "note": "Its own record has further notes. HSE06's and DD-r²SCAN's rest on an extended curve."}, {"member": "(-1/-2)", "note": "Its own record has further notes. HSE06's, DD-r²SCAN's, HISS's and r²SCAN's rest on an extended curve."}, {"member": "(-2/-3)", "note": "Its own record has further notes. HSE06's, DD-r²SCAN's, HISS's and r²SCAN's rest on an extended curve."}]}]}